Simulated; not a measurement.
{"formula": "Hf4FeP", "space_group": "P4/mcc", "property": "magnetic moments under pressure", "method": {"name": "r²SCAN, from cells of slightly less and more volume with the shape and atoms relaxed, at 0 K", "program": "dft", "known_error": "In our tests of r²SCAN on three strongly magnetic metals, the net moment's fall with pressure was within 12% of the measured one in two of them, but three times too small in YFe₂, and in 29 crystals whose d ln m/d ln V was 1 or more, another meta-GGA found no magnetic order in half, and typically differed by a factor of two in the rest."}, "notes": ["The values leave out spin–orbit coupling.", "The remaining notes are on the crystal's structure and ground state.", "r²SCAN puts the magnetic metals Cr, Fe and Co too low in energy beside many of their compounds, so one that has been made can seem unstable, most of all where that element is among its competing phases.", "r²SCAN can give a metal moments that are too large, or that the real one lacks, and can choose the wrong order."], "values": {"log_moment_slope_with_log_volume": 1.68, "hydrostatic_bulk_modulus_GPa": 137}, "structure": {"cell": {"a": 6.405, "c": 5.277}, "sites": [["Hf", "8m", 0.1599, 0.3358, 0], ["Fe", "2a", 0, 0, 0.25], ["P", "2c", 0.5, 0.5, 0.25]], "relaxed_in": "r²SCAN", "starting_structure": "a calculated one from the Materials Project"}, "ground_state": {"method": "r²SCAN", "program": "dft", "energy_above_hull_meV_per_atom": 120, "magnetic_order": "ferromagnetic"}, "notes_on_the_results": {"notes": ["With 2% less and more volume (steps of 0.02 in ln V), and the shape and atoms relaxed, in the same magnetic order, the pressure changes by +2.85 and −2.61 GPa, which is a bulk modulus of 137 GPa. Each 1% of volume changes a by 0.29% and c by 0.41%.", "The integral of the spin density's size, which is 0.55 μB per atom, changes by −3.24% when squeezed and by +3.49% when stretched, so d ln m/d ln V is 1.68. The net moment changes by −0.002 and +0.002 μB per formula unit."]}, "run_times": {"this_property": ["r²SCAN relaxation in a fixed cell, 5 runs (12 atoms, 384 k-points, spin-polarised): from 23 s (1 step) to 58 s (4 steps) on 16 vCPUs (AMD EPYC), summing to 3.1 min."]}}